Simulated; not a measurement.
{"formula": "Sr2CaAg2", "space_group": "P4/mbm", "property": "orbital make-up of the electronic states", "method": {"name": "r²SCAN, with Löwdin's projections of the states", "program": "our DFT code", "known_error": "In our tests on 61 crystals, our DFT code and VASP agreed within 0.05 eV on a centre and 1 point on a share nine times in ten, but another choice of orbitals often changes a share by 10 to 60% of itself, and typically moves a centre by 0.1 eV, or by 0.3 for an early metal's d and 0.7 for a metal's p."}, "notes": ["Our DFT code projects the states on free atoms' orbitals, made orthogonal by Löwdin's method, and our own script averages over energy, so counts and shares are approximate.", "A shell's centre is the mean energy of the middle 80% of its filled states, over all its element's atoms, and its marks are the means around their 10% and 90% points. Its count includes its share of the bonds, so a formally empty shell has one too.", "Energies are from the Fermi level, and states are counted down to −12 eV. A shell may have gaps between its marks, so its centre is a mean and needn't be a level. Weight in a distant band can pull a mark far out, and the centre too.", "Densities of states are of both spins, and are converged to about 5%, except beside narrow peaks and in dips. Those at the Fermi level are averaged over about 0.1 eV, so beside a steep edge they take in its tail.", "The rest of the states lies in shells that aren't named, such as most elements' outer s, or in no orbital, as between the atoms. Most metals' empty p shells aren't projected on, so their neighbours' counts and shares take in part of that weight.", "The empty d shells of Sr and Ca are projected on for the shares, and not for the counts.", "The d shells of Sr and Ca are wide enough to take in part of the neighbours' states, so their weight at the Fermi level can be too high."], "structure": {"cell": {"a": 8.428, "c": 4.621}, "sites": [["Sr", "4g", 0.1692, 0.6692, 0], ["Ca", "2b", 0, 0, 0.5], ["Ag", "4h", 0.378, 0.878, 0.5]], "relaxed_in": "r²SCAN", "starting_structure": "a calculated one from the Open Quantum Materials Database"}, "values": {"filled_shells": {"Ag 4d": {"electrons_per_atom": 9.9, "centre_eV": -4.99, "lower_mark_eV": -5.4, "upper_mark_eV": -4.6}}, "states_at_the_fermi_level_per_eV_per_atom": 0.74, "mean_states_per_eV_per_atom_in_ranges_from_the_fermi_level": {"−1.5 to 0 eV": 0.47, "−0.3 to 0 eV": 0.56, "0 to 0.3 eV": 0.66, "0 to 1.5 eV": 1.02}, "shares_at_the_fermi_level_percent": {"Sr 4d": 40, "Ca 3d": 20, "Ag 4d": 2, "the rest": 38}, "states_at_the_fermi_level_per_eV_per_atom_of_its_element": {"Sr 4d": 0.75, "Ca 3d": 0.76, "Ag 4d": 0.031}}, "ground_state": {"method": "r²SCAN", "program": "our DFT code", "energy_above_hull_meV_per_atom": 4, "magnetic_order": "none"}, "notes_on_the_results": {"notes": ["Within 1.5 eV of the Fermi level the density of states, per eV and atom and averaged over about 0.1 eV, is highest (1.48) at +0.85 eV. Within 1.5 eV of the Fermi level it is lowest (0.25) at −0.80 eV."]}, "run_times": {"this_property": ["Our DFT code, r²SCAN single point with density of states, 2 runs (10 atoms, 200 k-points, 896-point k-mesh for the density of states): 21 to 23 s each on 16 vCPUs (AMD EPYC).", "Of these, the runs added for the analysis of the shells (methods run: r²SCAN) used 6.1 vCPU-minutes.", "Of these, the runs added for the analysis of the Fermi level (methods run: r²SCAN) used 5.6 vCPU-minutes.", "A calculation may also rest on runs that weren't added for it."]}}